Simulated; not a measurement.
{"formula": "CoMnCrO4", "space_group": "P4_122", "property": "band gap", "method": {"name": "HSE06, without phonons or spin–orbit coupling", "program": "dft", "known_error": "In our tests on 44 magnetic insulators of 3d metals, HSE06 missed the measured gap, mostly an edge of absorption, by 0.7 eV on average, and was usually too wide."}, "notes": ["The least direct gap is taken within one spin.", "HSE06's band edges were sought on its k-mesh, at points where the ground state's bands lie at or near their edges, and where its own levels pointed to a narrower gap. So a place that symmetry doesn't fix is usually taken from those bands, and is only rough.", "HSE06 can hold up moments and open a false gap in a compound that is really a metal, as many with one d electron or a mixed valence are.", "Coordinates of k are in the reciprocal axes of the conventional cell.", "The remaining notes are on the crystal's structure and ground state.", "r²SCAN+U can choose the wrong magnetic order, or give one to a crystal that really has none."], "values": {"band_gap_eV": 1.66, "gap_type": "indirect", "valence_top_at": "near k = (0.29, 0, 0)", "conduction_bottom_at": "M", "least_direct_gap_eV": 1.86, "least_direct_gap_at": "M", "sizes_of_the_largest_moments_within_atomic_spheres_μB": {"Mn": 3.35, "Co": 2.49, "Cr": 2.44}}, "structure": {"cell": {"a": 5.831, "c": 8.71}, "sites": [["Co", "4c", 0.2479, 0.2479, 0.375], ["Mn", "4a", 0, 0.252, 0], ["Cr", "4b", 0.5, 0.2507, 0], ["O", "8d", 0.0291, 0.247, 0.7519], ["O", "8d", 0.2476, 0.4813, 0.9826]], "relaxed_in": "r²SCAN+U (U = 2.3 eV on Co, 1.7 eV on Mn and 1 eV on Cr)", "starting_structure": "a calculated one from the Open Quantum Materials Database"}, "ground_state": {"method": "r²SCAN+U", "program": "dft", "energy_above_hull_meV_per_atom": 18, "band_gap_eV": 0.3, "magnetic_order": "ferrimagnetic"}, "notes_on_the_results": {"notes": ["Both edges belong to the majority spin."]}, "run_times": {"this_property": ["HSE06 single point with band energies (28 atoms, 32 k-points, bands at 1 k-point, spin-polarised): 95 s on 16 vCPUs (AMD EPYC)."]}}